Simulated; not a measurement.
{"material": "amorphous Si₄₁H₃₈N₂₁ at 2.170 g/cm³", "family": "covalent amorphous films", "design": {"base": "Si", "second": "N", "second_percent": 21, "third": "H", "third_percent": 38, "fourth": null, "fourth_percent": 0, "packing": 93}, "nominal_atomic_percent": {"H": 38.0, "N": 21.0, "Si": 41.0}, "method": "One cell of this glass, which learned potentials quenched from the melt and DFT then relaxed. One cell's values scatter about the glass's. Springs hindered gas molecules from forming while it was hot, and where there is Si they also hinder any O from bonding to C or H. The density is an input. So fast a quench leaves far more dangling bonds than a real film has, and the composition may really crystallise or unmix. VASP then calculated the cells in r²SCAN+rVV10 at one k-point, without spin. A learned potential proposes how the ions follow a strain or a field, and directions in which it slides are pinned. That can leave one cell's modulus a fifth too high. The moduli are Voigt's averages, an upper bound. Neighbours are counted within 0.4 Å of the sum of their covalent radii but not across four-membered rings, and their means are over the atoms other than hydrogen. The mean bond length averages each kind of bond's median, and leaves out bonds to hydrogen. The formation energy is from the elements' crystals and molecules, with no correction. The electrons' responses are plain r²SCAN's. The spectrum is of independent electrons on a finer mesh, with the empty bands raised by HSE06's shift. The index is at 633 nm, from ε∞ in a finite field, with that spectrum's dispersion.", "check_against_measurements": {"summary": "Against measurements on deposited films, at their measured densities, this method's mean error, and its root-mean-square error in a change, were: Young's modulus 15% high and 31% (9 cases, and 4 with no value); index 31% high and 76% (10 cases, and 7 with no value); dielectric constant κ 4% low and 23% (13 cases, and 1 with no value). Over amorphous materials of all sorts, they were 1% high and 2% for 50 bond lengths, and 1% high and 13% for 53 coordination numbers. The index did no better than predicting no change. No formation energy or thermal conductivity was compared.", "properties": {"Young's modulus": {"bar": "missed, with an error in a change of 31%, against a bar of 22% and 143% for predicting no change", "least_change_taken_as_resolved": "37%"}, "dielectric constant κ": {"bar": "missed, with an error in a change of 23%, against a bar of 15% and 40% for predicting no change", "least_change_taken_as_resolved": "27%"}, "mean bond length": {"bar": "missed, with an error in a change of 2.7% among films, against a bar of 2% and 22% for predicting no change", "least_change_taken_as_resolved": "4%"}, "mean coordination number": {"bar": "missed, with an error in a change of 13% (15% among films), against a bar of 10% and 69% for predicting no change", "least_change_taken_as_resolved": "17%"}}, "failed": {"refractive index": "an error in a change of 76%, against a bar of 3.5% and 18% for predicting no change"}}, "atoms_in_the_cell": {"H": 53, "N": 29, "Si": 57}, "density_g_per_cm3": 2.17, "youngs_modulus_gpa": 90.025, "mean_coordination": 3.663, "mean_bond_length_angstrom": 1.939, "formation_energy_ev_per_atom": -0.32, "pressure_gpa": 2.78, "static_dielectric_constant": 9.341, "refractive_index": 2.521, "bulk_modulus_gpa": 61.293, "shear_modulus_gpa": 35.861, "electronic_dielectric_constant": 6.27, "hse06_gap_between_levels_at_gamma_ev": 1.039, "failures": [], "structure_from_the_learned_potential": {"cubic_cell_side_angstrom": 11.639, "positions_angstrom": {"H": [[1.786, 5.82, 3.513], [10.022, 4.056, 7.868], [0.76, 7.79, 5.968], [4.102, 5.463, 3.047], [1.68, 6.085, 8.424], [4.096, 3.964, 6.244], [10.264, 11.323, 4.354], [9.781, 2.033, 5.966], [6.658, 11.184, 11.449], [1.108, 9.6, 5.633], [8.946, 9.652, 3.342], [6.188, 4.758, 5.274], [6.901, 7.246, 11.221], [3.899, 6.797, 8.491], [1.134, 10.116, 0.239], [3.153, 9.743, 3.681], [6.272, 1.05, 3.058], [7.824, 9.29, 10.535], [8.54, 0.43, 2.776], [2.564, 7.888, 6.799], [5.521, 2.047, 5.034], [5.566, 4.842, 7.872], [3.511, 6.07, 5.342], [0.312, 3.02, 6.036], [11.508, 7.305, 9.275], [9.141, 7.477, 11.635], [9.582, 11.028, 10.012], [5.535, 2.608, 7.078], [4.979, 3.215, 3.219], [8.175, 2.133, 6.889], [11.282, 8.0, 0.496], [9.956, 7.641, 2.228], [11.044, 9.232, 10.578], [8.742, 0.463, 0.501], [3.563, 1.887, 2.25], [2.255, 3.762, 2.623], [3.459, 1.558, 6.152], [7.237, 10.545, 1.936], [5.441, 9.029, 10.414], [10.868, 1.612, 8.069], [1.987, 0.431, 3.091], [11.352, 9.422, 3.382], [5.156, 6.432, 10.531], [2.042, 7.777, 4.358], [6.897, 5.214, 9.679], [8.347, 5.432, 0.096], [1.763, 1.906, 7.883], [1.823, 1.984, 4.521], [2.96, 8.763, 0.321], [2.593, 11.249, 4.925], [7.345, 10.834, 9.366], [2.376, 4.102, 4.691], [9.211, 9.601, 1.028]], "N": [[7.886, 5.447, 7.143], [7.338, 9.574, 6.668], [8.045, 6.413, 4.449], [0.17, 10.792, 8.629], [9.362, 4.855, 2.591], [9.786, 4.461, 5.302], [10.386, 6.577, 6.986], [10.927, 6.697, 4.167], [7.41, 7.917, 2.005], [2.299, 8.752, 9.277], [2.634, 10.787, 7.429], [4.993, 0.12, 8.552], [0.443, 0.439, 6.103], [7.687, 2.798, 1.269], [8.125, 2.754, 3.923], [10.929, 2.092, 3.892], [4.976, 9.346, 1.564], [7.578, 0.21, 5.158], [6.247, 9.4, 4.082], [9.16, 6.237, 9.399], [6.823, 7.598, 8.685], [5.922, 7.22, 6.042], [4.728, 9.085, 7.658], [9.669, 8.899, 8.396], [9.464, 11.337, 7.164], [5.045, 11.161, 5.864], [10.064, 9.012, 5.639], [6.653, 5.05, 2.529], [2.625, 11.389, 10.137]], "Si": [[4.356, 10.721, 7.363], [3.997, 6.291, 11.436], [4.161, 10.897, 1.406], [6.569, 10.475, 5.362], [9.109, 1.883, 0.747], [7.319, 2.426, 9.585], [3.357, 8.074, 8.02], [3.28, 8.256, 3.724], [10.943, 4.493, 1.874], [3.872, 8.008, 1.468], [0.466, 6.175, 2.966], [6.94, 6.67, 3.113], [0.984, 1.585, 0.625], [5.547, 0.493, 0.084], [11.064, 0.282, 7.487], [1.851, 10.442, 8.922], [9.096, 9.641, 6.939], [6.517, 9.354, 2.377], [4.471, 1.03, 5.214], [9.576, 5.05, 6.889], [2.624, 2.963, 1.427], [3.458, 0.548, 3.162], [2.938, 4.808, 5.864], [3.837, 2.992, 9.705], [1.76, 3.17, 8.679], [0.774, 7.064, 0.688], [9.54, 5.669, 4.096], [6.733, 8.336, 10.261], [9.533, 2.887, 10.308], [5.04, 4.482, 2.453], [1.675, 10.89, 6.003], [10.232, 7.275, 8.557], [8.976, 8.161, 1.282], [6.727, 0.34, 8.672], [2.134, 11.218, 0.161], [7.596, 6.077, 8.717], [5.632, 3.431, 8.304], [10.484, 10.003, 9.466], [1.265, 5.023, 7.44], [10.163, 9.884, 4.137], [5.455, 7.84, 4.473], [6.236, 8.362, 7.294], [7.607, 1.117, 3.691], [7.928, 3.877, 2.563], [9.633, 2.852, 4.768], [0.498, 1.873, 5.125], [11.603, 5.081, 11.382], [4.336, 3.966, 0.214], [10.987, 2.211, 2.151], [0.272, 2.924, 10.428], [6.399, 2.639, 0.111], [4.103, 0.673, 9.918], [8.036, 0.669, 6.807], [6.997, 5.893, 5.751], [10.993, 7.537, 5.686], [2.342, 7.829, 10.747], [9.424, 5.182, 10.745]]}}, "structure_relaxed_by_dft": {"cubic_cell_side_angstrom": 11.639, "positions_angstrom": {"H": [[1.805, 5.851, 3.464], [10.007, 4.075, 7.881], [0.739, 7.814, 6.031], [4.136, 5.441, 3.181], [1.956, 5.933, 8.582], [4.128, 3.899, 6.143], [10.339, 11.366, 4.271], [9.78, 2.043, 5.989], [6.665, 11.061, 11.401], [1.122, 9.611, 5.598], [8.958, 9.689, 3.315], [6.173, 4.733, 5.243], [6.824, 7.235, 11.204], [3.964, 6.837, 8.548], [1.115, 10.105, 0.194], [3.121, 9.724, 3.717], [6.267, 1.048, 3.042], [7.755, 9.299, 10.534], [8.555, 0.435, 2.738], [2.535, 7.847, 6.825], [5.555, 2.094, 5.041], [5.505, 4.837, 7.893], [3.515, 6.067, 5.47], [0.332, 3.042, 6.108], [11.499, 7.294, 9.233], [9.098, 7.495, 11.588], [9.597, 11.08, 10.029], [5.547, 2.577, 7.101], [5.028, 3.22, 3.15], [8.117, 2.174, 6.843], [11.228, 8.104, 0.474], [9.93, 7.589, 2.198], [11.064, 9.248, 10.575], [8.812, 0.443, 0.508], [3.75, 1.799, 2.135], [2.348, 3.553, 2.776], [3.465, 1.581, 6.151], [7.207, 10.563, 1.944], [5.368, 9.02, 10.357], [10.868, 1.662, 8.062], [1.957, 0.566, 3.035], [11.358, 9.406, 3.347], [5.117, 6.365, 10.777], [2.055, 7.725, 4.438], [6.856, 5.212, 9.685], [8.315, 5.427, 0.094], [1.802, 1.877, 7.91], [1.86, 2.002, 4.569], [2.851, 8.74, 0.457], [2.569, 11.306, 4.882], [7.351, 10.783, 9.294], [2.308, 4.178, 4.734], [9.224, 9.596, 1.026]], "N": [[7.858, 5.414, 7.141], [7.34, 9.571, 6.651], [8.056, 6.401, 4.438], [0.168, 10.819, 8.616], [9.383, 4.847, 2.59], [9.796, 4.477, 5.309], [10.223, 6.677, 6.942], [10.951, 6.712, 4.164], [7.398, 7.928, 1.988], [2.31, 8.783, 9.27], [2.636, 10.807, 7.394], [5.006, 0.105, 8.529], [0.444, 0.46, 6.107], [7.721, 2.762, 1.289], [8.153, 2.745, 3.922], [10.967, 2.112, 3.92], [4.937, 9.33, 1.563], [7.603, 0.203, 5.123], [6.232, 9.384, 4.077], [9.129, 6.25, 9.392], [6.796, 7.592, 8.665], [5.939, 7.212, 6.011], [4.719, 9.089, 7.588], [9.673, 8.948, 8.396], [9.452, 11.375, 7.145], [5.052, 11.197, 5.829], [10.067, 9.065, 5.613], [6.679, 5.054, 2.505], [2.65, 11.385, 10.126]], "Si": [[4.358, 10.734, 7.324], [3.836, 6.226, 11.518], [4.157, 10.898, 1.403], [6.573, 10.478, 5.345], [9.15, 1.874, 0.755], [7.303, 2.388, 9.608], [3.368, 8.073, 8.016], [3.239, 8.238, 3.734], [10.96, 4.48, 1.869], [3.827, 7.966, 1.475], [0.476, 6.202, 2.935], [6.97, 6.662, 3.094], [0.982, 1.573, 0.634], [5.605, 0.413, 0.072], [11.054, 0.321, 7.487], [1.855, 10.467, 8.895], [9.095, 9.67, 6.926], [6.488, 9.358, 2.366], [4.493, 1.084, 5.212], [9.577, 5.075, 6.897], [2.685, 2.852, 1.505], [3.434, 0.562, 3.17], [2.944, 4.777, 5.94], [3.831, 2.967, 9.727], [1.779, 3.164, 8.671], [0.694, 7.12, 0.642], [9.562, 5.674, 4.093], [6.674, 8.332, 10.238], [9.521, 2.885, 10.307], [5.039, 4.527, 2.434], [1.667, 10.914, 5.979], [10.195, 7.302, 8.544], [8.966, 8.153, 1.254], [6.74, 0.316, 8.634], [2.121, 11.207, 0.141], [7.562, 6.062, 8.707], [5.63, 3.422, 8.32], [10.488, 10.038, 9.476], [1.263, 5.079, 7.52], [10.181, 9.918, 4.105], [5.433, 7.828, 4.458], [6.234, 8.357, 7.263], [7.619, 1.119, 3.654], [7.947, 3.87, 2.565], [9.649, 2.864, 4.787], [0.532, 1.919, 5.169], [11.569, 5.104, 11.378], [4.349, 3.89, 0.237], [11.018, 2.208, 2.179], [0.282, 2.939, 10.423], [6.402, 2.578, 0.156], [4.141, 0.661, 9.919], [8.032, 0.702, 6.762], [6.993, 5.86, 5.736], [10.976, 7.572, 5.685], [2.308, 7.805, 10.71], [9.391, 5.179, 10.736]]}}, "run_times": ["melt and quenches on learned NEPs in LAMMPS, and an anneal on PET-MAD-S 1.6, 6 runs (135 to 139 atoms): 8,286 to 8,560 s each on 4 vCPUs (AMD EPYC).", "r²SCAN+rVV10 relaxation in VASP, 6 runs (135 to 139 atoms): 518 to 2,145 s each on 16 vCPUs (AMD EPYC, Intel Xeon).", "r²SCAN response to a field in VASP, 4 runs (135 to 139 atoms): 1,086 to 2,110 s each on 16 vCPUs (AMD EPYC).", "r²SCAN+rVV10 force constants in VASP, 4 runs (135 to 139 atoms): 619 to 937 s each on 16 vCPUs (AMD EPYC, Intel Xeon).", "r²SCAN+rVV10 elastic constants in VASP, 6 runs (135 to 139 atoms): 818 to 1,916 s each on 16 vCPUs (AMD EPYC, Intel Xeon).", "HSE06 levels in VASP, 4 runs (135 to 139 atoms): 133 to 153 s each on 16 vCPUs (AMD EPYC).", "r²SCAN optical spectrum in VASP, 4 runs (135 to 139 atoms): 412 to 726 s each on 16 vCPUs (AMD EPYC)."]}